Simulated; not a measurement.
{"material": "amorphous Ga₀.₇Zr₀.₃O₁.₆₅ on Ge", "family": "amorphous insulators on silicon, germanium and other cubic channels", "design": {"channel": "Ge", "host": "Ga", "guest": "Zr", "share": 0.3, "nitrogen": 0}, "what": "one periodic stack of amorphous Ga₀.₇Zr₀.₃O₁.₆₅ and Ge(001), with two interfaces", "formula": "Ga38Zr16Ge88O105", "method": "A stack is periodic, with two abrupt interfaces on Ge(001), and has no native oxide, interlayer, hydrogen or fixed charge. The insulator has just enough extra anions to take the electrons of the faces' cut bonds. The insulator was melted and quenched between the faces by the learned potential PET-MAD, with every mass set to 25 u, under restraints that keep the channel whole, its back bonds free of anions, the anions apart and the film unpolarised. Then r²SCAN relaxed it for up to about eight steps at one k-point, with the channel's inner planes held, and lined up the two sides by the potentials at their atoms. The insulator's edges are medians over 6 cells of the glass alone, which PET-MAD quenched and r²SCAN relaxed. They are from PBE0 with 1/ε∞ of exact exchange, in one snapshot of PET-MAD's zero-point and 300 K vibrations. The channel's edges are HSE06's at r²SCAN's lattice, with the valence edge raised as spin–orbit coupling raises r²SCAN's. The code is our DFT code, but for the channel's lattice and spin–orbit shift and the glass's ε∞, which are VASP's.", "check_against_measurements": {"summary": "This method failed its check, against internal photoemission from one group on 12 channels and photoemission from seven groups on silicon. Between channels, a change in the insulator's conduction edge over the channel's valence edge was 0.68 eV off (root mean square), where 0.5 was allowed and predicting no change gives 0.70. A change of insulator was 0.69 eV off for electrons, against 0.64, and 0.87 for holes, against 0.92. Without silica, both were about twice as far off as predicting no change. Against internal photoemission, the conduction edges of insulators other than silica lay 0.5 eV too low on silicon, on average, and 0.5 eV too high on germanium. Barriers for holes were 0.7 eV too high on average, and Al₂O₃'s and HfO₂'s on silicon 0.9 to 2.3 eV too high. Nine of the alloy channels weren't compared, SiGe among them. The channel's gap, which the barrier for electrons subtracts, is unchecked, as are the density, the permittivity and the bonds.", "properties": {}}, "caveats": ["The potential feels no long-range field, and it sets where the ions near the interface end up, and so the interface's dipole. Melting eight pairs again in r²SCAN moved their mean barriers by up to 0.7 eV, and the standard errors leave that out.", "A stack has a gap if r²SCAN gives it over 0.3 eV at its one k-point. The others are averaged in, and the mean is unsound if they are the majority.", "By our own rule, a cell is partly crystallised if its cations' strongest Bragg peak is over half a perfect crystal's. Glassy ones have 0.15 to 0.4 of it, and some lie between.", "The hybrid's gaps of these glasses can miss those of real films by about 2 eV either way. Silica's is 9.9 eV against a measured 8.9 (Afanas'ev and Stesmans, 2000)."], "this_stack": {"electron_barrier_ev": 0.467, "hole_barrier_ev": 4.215, "r2scan_gap_at_one_k_point_ev": 0.394}, "mean_of_all_stacks": {"electron_barrier_ev": 1.096, "hole_barrier_ev": 3.588, "percent_with_a_gap": 100.0}, "partly_crystallised": false, "strongest_bragg_peak_of_the_cations": 0.2, "mean_atom_of_the_channel_faces": {"bonds_to_insulator_anions": 2.125, "bonds_to_insulator_cations": 0.125, "bonds_along_the_face": 0.0, "share_with_under_four_bonds": 0.0}, "largest_force_left_ev_angstrom": 0.066, "quench_ps": 14.1, "structure_from_learned_potential": {"lattice_angstrom": [[11.361, 0.0, 0.0], [0.0, 11.361, 0.0], [0.0, 0.0, 33.322]], "sites_fractional": [["Ge", 0.0207, 0.0269, 0.4295], ["Ge", 0.2368, 0.2282, 0.427], ["Ge", 0.0147, 0.5182, 0.4246], ["Ge", 0.2355, 0.7202, 0.4308], ["Ge", 0.523, 0.0114, 0.4314], ["Ge", 0.7258, 0.2312, 0.4271], ["Ge", 0.5424, 0.5138, 0.4271], ["Ge", 0.7515, 0.7155, 0.4251], ["Ge", 0.1278, 0.3722, 0.3855], ["Ge", 0.3784, 0.1158, 0.3863], ["Ge", 0.1277, 0.8735, 0.389], ["Ge", 0.3859, 0.6243, 0.3872], ["Ge", 0.624, 0.3662, 0.3813], ["Ge", 0.8771, 0.1277, 0.3858], ["Ge", 0.628, 0.8664, 0.3881], ["Ge", 0.8823, 0.6201, 0.3783], ["Ge", 0.9996, 0.2524, 0.3422], ["Ge", 0.2504, 0.9955, 0.3434], ["Ge", 0.0049, 0.7558, 0.3415], ["Ge", 0.2551, 0.4991, 0.3435], ["Ge", 0.4936, 0.2449, 0.3413], ["Ge", 0.7515, 0.9968, 0.3439], ["Ge", 0.501, 0.7519, 0.3426], ["Ge", 0.7493, 0.4954, 0.3401], ["Ge", 0.125, 0.125, 0.2983], ["Ge", 0.375, 0.375, 0.2983], ["Ge", 0.125, 0.625, 0.2983], ["Ge", 0.375, 0.875, 0.2983], ["Ge", 0.625, 0.125, 0.2983], ["Ge", 0.875, 0.375, 0.2983], ["Ge", 0.625, 0.625, 0.2983], ["Ge", 0.875, 0.875, 0.2983], ["Ge", 0.0, 0.0, 0.2557], ["Ge", 0.25, 0.25, 0.2557], ["Ge", 0.0, 0.5, 0.2557], ["Ge", 0.25, 0.75, 0.2557], ["Ge", 0.5, 0.0, 0.2557], ["Ge", 0.75, 0.25, 0.2557], ["Ge", 0.5, 0.5, 0.2557], ["Ge", 0.75, 0.75, 0.2557], ["Ge", 0.125, 0.375, 0.2131], ["Ge", 0.375, 0.125, 0.2131], ["Ge", 0.125, 0.875, 0.2131], ["Ge", 0.375, 0.625, 0.2131], ["Ge", 0.625, 0.375, 0.2131], ["Ge", 0.875, 0.125, 0.2131], ["Ge", 0.625, 0.875, 0.2131], ["Ge", 0.875, 0.625, 0.2131], ["Ge", 0.0, 0.25, 0.1705], ["Ge", 0.25, 0.0, 0.1705], ["Ge", 0.0, 0.75, 0.1705], ["Ge", 0.25, 0.5, 0.1705], ["Ge", 0.5, 0.25, 0.1705], ["Ge", 0.75, 0.0, 0.1705], ["Ge", 0.5, 0.75, 0.1705], ["Ge", 0.75, 0.5, 0.1705], ["Ge", 0.125, 0.125, 0.1279], ["Ge", 0.375, 0.375, 0.1279], ["Ge", 0.125, 0.625, 0.1279], ["Ge", 0.375, 0.875, 0.1279], ["Ge", 0.625, 0.125, 0.1279], ["Ge", 0.875, 0.375, 0.1279], ["Ge", 0.625, 0.625, 0.1279], ["Ge", 0.875, 0.875, 0.1279], ["Ge", 0.0016, 0.0012, 0.083], ["Ge", 0.2521, 0.2478, 0.0838], ["Ge", 0.0093, 0.4913, 0.0872], ["Ge", 0.2552, 0.7493, 0.0843], ["Ge", 0.505, 0.9952, 0.084], ["Ge", 0.7483, 0.2472, 0.0849], ["Ge", 0.5028, 0.4993, 0.082], ["Ge", 0.7476, 0.7523, 0.0853], ["Ge", 0.1171, 0.3616, 0.0409], ["Ge", 0.3863, 0.1299, 0.0422], ["Ge", 0.1381, 0.8808, 0.0424], ["Ge", 0.3751, 0.6242, 0.0382], ["Ge", 0.6262, 0.3666, 0.0399], ["Ge", 0.8648, 0.1203, 0.0407], ["Ge", 0.6051, 0.8493, 0.0394], ["Ge", 0.8804, 0.618, 0.0515], ["Ge", 0.9631, 0.267, 0.9972], ["Ge", 0.2811, 0.9957, 0.999], ["Ge", 0.0115, 0.7355, 0.0118], ["Ge", 0.259, 0.4734, 0.0008], ["Ge", 0.5057, 0.2453, 0.9914], ["Ge", 0.7138, 0.0028, 0.0026], ["Ge", 0.4481, 0.7647, 0.9816], ["Ge", 0.7761, 0.4856, 0.0073], ["Ga", 0.7893, 0.4599, 0.4822], ["O", 0.2539, 0.4995, 0.5211], ["Ga", 0.5023, 0.204, 0.8818], ["O", 0.2242, 0.2755, 0.7327], ["O", 0.4099, 0.3493, 0.7713], ["Ga", 0.1051, 0.626, 0.8601], ["O", 0.6871, 0.5743, 0.4439], ["O", 0.0624, 0.2878, 0.7987], ["O", 0.9284, 0.8532, 0.5462], ["Ga", 0.7274, 0.8968, 0.708], ["Zr", 0.7862, 0.9092, 0.582], ["Ga", 0.8007, 0.1306, 0.6443], ["Ga", 0.1549, 0.0051, 0.759], ["O", 0.2483, 0.4963, 0.9456], ["Ga", 0.0007, 0.3945, 0.8371], ["O", 0.2717, 0.621, 0.8745], ["O", 0.0146, 0.5969, 0.7703], ["O", 0.03, 0.1105, 0.7429], ["O", 0.6333, 0.2859, 0.8607], ["O", 0.4813, 0.9543, 0.4774], ["Ga", 0.3922, 0.6767, 0.7431], ["O", 0.031, 0.0083, 0.8133], ["O", 0.6448, 0.589, 0.5927], ["O", 0.1768, 0.2871, 0.6282], ["O", 0.5071, 0.031, 0.5679], ["O", 0.9296, 0.8267, 0.9807], ["Ga", 0.612, 0.5969, 0.5366], ["O", 0.4559, 0.5468, 0.5532], ["O", 0.556, 0.4011, 0.6258], ["Ga", 0.7454, 0.7841, 0.792], ["Zr", 0.8014, 0.3635, 0.7039], ["Zr", 0.5343, 0.8751, 0.529], ["O", 0.5261, 0.1769, 0.6314], ["Zr", 0.3229, 0.5092, 0.8304], ["O", 0.4098, 0.8017, 0.776], ["O", 0.956, 0.9569, 0.9032], ["Zr", 0.3799, 0.3919, 0.5096], ["O", 0.3237, 0.7379, 0.6984], ["O", 0.1187, 0.0958, 0.8805], ["Zr", 0.093, 0.8988, 0.8671], ["Ga", 0.103, 0.1543, 0.8282], ["O", 0.633, 0.8285, 0.5872], ["Ga", 0.5426, 0.4318, 0.7554], ["O", 0.1572, 0.7196, 0.5599], ["O", 0.1055, 0.8548, 0.7429], ["O", 0.4984, 0.4732, 0.475], ["O", 0.4623, 0.2829, 0.5475], ["O", 0.2474, 0.0661, 0.9543], ["Zr", 0.8846, 0.0336, 0.7702], ["O", 0.31, 0.5452, 0.6239], ["Ga", 0.035, 0.5465, 0.719], ["Ga", 0.8677, 0.8493, 0.9325], ["Ga", 0.1818, 0.6563, 0.9404], ["O", 0.3019, 0.0557, 0.6393], ["Ga", 0.2975, 0.4196, 0.7319], ["O", 0.3022, 0.0128, 0.7303], ["O", 0.8054, 0.1642, 0.905], ["O", 0.782, 0.1057, 0.8194], ["O", 0.6149, 0.3662, 0.7112], ["Zr", 0.7252, 0.4363, 0.6053], ["O", 0.7617, 0.289, 0.6512], ["O", 0.1682, 0.787, 0.644], ["O", 0.5023, 0.1708, 0.7153], ["O", 0.1324, 0.1258, 0.446], ["O", 0.5858, 0.0587, 0.8794], ["O", 0.5219, 0.5813, 0.7328], ["Ga", 0.2739, 0.063, 0.9011], ["Ga", 0.632, 0.0357, 0.822], ["Ga", 0.0682, 0.2685, 0.7438], ["O", 0.888, 0.8542, 0.7898], ["Ga", 0.828, 0.6122, 0.8721], ["Zr", 0.3011, 0.6684, 0.5325], ["O", 0.6243, 0.1169, 0.9749], ["O", 0.7102, 0.5928, 0.9776], ["O", 0.5055, 0.106, 0.7983], ["O", 0.1058, 0.6318, 0.9875], ["O", 0.7677, 0.5153, 0.7394], ["Ga", 0.4816, 0.5436, 0.6097], ["O", 0.9579, 0.1398, 0.6456], ["O", 0.7716, 0.5126, 0.6627], ["O", 0.989, 0.6752, 0.6909], ["O", 0.6093, 0.4742, 0.8039], ["Ga", 0.6846, 0.0747, 0.923], ["O", 0.1231, 0.6176, 0.4422], ["O", 0.9661, 0.2519, 0.8653], ["Ga", 0.8556, 0.8881, 0.4961], ["O", 0.9686, 0.5362, 0.8681], ["O", 0.6964, 0.994, 0.7571], ["O", 0.795, 0.2069, 0.7365], ["O", 0.7446, 0.506, 0.5315], ["O", 0.461, 0.9016, 0.6513], ["Zr", 0.2887, 0.9185, 0.679], ["Ga", 0.2566, 0.4049, 0.6474], ["Zr", 0.0703, 0.8482, 0.5831], ["O", 0.3499, 0.1779, 0.8749], ["O", 0.3217, 0.7387, 0.9442], ["O", 0.4913, 0.5491, 0.927], ["O", 0.0228, 0.1964, 0.9558], ["O", 0.6343, 0.8659, 0.8246], ["O", 0.7011, 0.0418, 0.6787], ["Ga", 0.7705, 0.5047, 0.7933], ["Ga", 0.4144, 0.6782, 0.9024], ["O", 0.7484, 0.3086, 0.4713], ["Ga", 0.7968, 0.2403, 0.8533], ["Ga", 0.0218, 0.756, 0.7772], ["O", 0.9821, 0.387, 0.7182], ["O", 0.4269, 0.4125, 0.8673], ["O", 0.4132, 0.9146, 0.9882], ["Ga", 0.449, 0.0354, 0.619], ["O", 0.121, 0.9857, 0.6754], ["Ga", 0.2427, 0.6497, 0.6605], ["O", 0.3798, 0.3826, 0.6836], ["O", 0.7244, 0.9377, 0.525], ["O", 0.8383, 0.3851, 0.8213], ["Ga", 0.4026, 0.4163, 0.9326], ["Ga", 0.4974, 0.7848, 0.8184], ["O", 0.5203, 0.644, 0.6543], ["Ga", 0.5892, 0.4424, 0.8587], ["O", 0.7866, 0.6474, 0.819], ["O", 0.8392, 0.7617, 0.4643], ["O", 0.6992, 0.7863, 0.6676], ["O", 0.7889, 0.7277, 0.9075], ["O", 0.3808, 0.3715, 0.9875], ["O", 0.1566, 0.4698, 0.8362], ["O", 0.6286, 0.1203, 0.445], ["O", 0.5411, 0.7614, 0.9353], ["O", 0.0938, 0.7579, 0.8269], ["O", 0.1194, 0.0128, 0.5835], ["Ga", 0.5646, 0.7878, 0.6339], ["O", 0.9525, 0.9959, 0.4747], ["O", 0.6958, 0.7562, 0.741], ["Zr", 0.5875, 0.1968, 0.573], ["O", 0.3076, 0.2878, 0.4684], ["O", 0.9288, 0.8609, 0.6246], ["O", 0.3079, 0.5536, 0.7684], ["O", 0.187, 0.5144, 0.693], ["O", 0.9409, 0.4755, 0.4676], ["O", 0.4989, 0.2758, 0.9354], ["O", 0.2334, 0.1046, 0.7965], ["O", 0.5947, 0.7258, 0.5071], ["O", 0.2953, 0.7445, 0.4781], ["O", 0.7463, 0.9487, 0.951], ["Ga", 0.9712, 0.1351, 0.909], ["Ga", 0.6551, 0.1252, 0.7247], ["Zr", 0.1223, 0.1187, 0.631], ["O", 0.8719, 0.3866, 0.9801], ["Zr", 0.005, 0.8448, 0.6805], ["Zr", 0.3802, 0.1596, 0.7627], ["O", 0.4756, 0.659, 0.8496], ["O", 0.4054, 0.7921, 0.5584], ["O", 0.8864, 0.9307, 0.7151], ["O", 0.6952, 0.5283, 0.888], ["Ga", 0.647, 0.6313, 0.9308], ["O", 0.0821, 0.7323, 0.9043], ["Ga", 0.5155, 0.295, 0.6707], ["O", 0.7265, 0.2983, 0.5707], ["O", 0.2592, 0.9143, 0.8786], ["O", 0.7469, 0.0712, 0.5967], ["Zr", 0.6684, 0.624, 0.6958]]}, "structure_after_r2scan": {"lattice_angstrom": [[11.361, 0.0, 0.0], [0.0, 11.361, 0.0], [0.0, 0.0, 33.322]], "sites_fractional": [["Ge", 0.0178, 0.0293, 0.4272], ["Ge", 0.232, 0.2294, 0.4243], ["Ge", 0.01, 0.5215, 0.4238], ["Ge", 0.2308, 0.7243, 0.4283], ["Ge", 0.5214, 0.0174, 0.4292], ["Ge", 0.7246, 0.2359, 0.4251], ["Ge", 0.5358, 0.5161, 0.4263], ["Ge", 0.7478, 0.72, 0.4234], ["Ge", 0.1229, 0.3746, 0.3852], ["Ge", 0.3767, 0.1194, 0.3852], ["Ge", 0.1251, 0.8757, 0.3879], ["Ge", 0.3827, 0.6274, 0.3867], ["Ge", 0.6198, 0.3684, 0.381], ["Ge", 0.8761, 0.1315, 0.3848], ["Ge", 0.6244, 0.8695, 0.3876], ["Ge", 0.8799, 0.6235, 0.3778], ["Ge", 0.9995, 0.2531, 0.3408], ["Ge", 0.25, 0.9963, 0.3422], ["Ge", 0.0047, 0.756, 0.3403], ["Ge", 0.2537, 0.499, 0.3429], ["Ge", 0.4934, 0.2456, 0.34], ["Ge", 0.7514, 0.9978, 0.3432], ["Ge", 0.5008, 0.7522, 0.3416], ["Ge", 0.7482, 0.4964, 0.3397], ["Ge", 0.125, 0.125, 0.2983], ["Ge", 0.375, 0.375, 0.2983], ["Ge", 0.125, 0.625, 0.2983], ["Ge", 0.375, 0.875, 0.2983], ["Ge", 0.625, 0.125, 0.2983], ["Ge", 0.875, 0.375, 0.2983], ["Ge", 0.625, 0.625, 0.2983], ["Ge", 0.875, 0.875, 0.2983], ["Ge", 0.0, 0.0, 0.2557], ["Ge", 0.25, 0.25, 0.2557], ["Ge", 0.0, 0.5, 0.2557], ["Ge", 0.25, 0.75, 0.2557], ["Ge", 0.5, 0.0, 0.2557], ["Ge", 0.75, 0.25, 0.2557], ["Ge", 0.5, 0.5, 0.2557], ["Ge", 0.75, 0.75, 0.2557], ["Ge", 0.125, 0.375, 0.2131], ["Ge", 0.375, 0.125, 0.2131], ["Ge", 0.125, 0.875, 0.2131], ["Ge", 0.375, 0.625, 0.2131], ["Ge", 0.625, 0.375, 0.2131], ["Ge", 0.875, 0.125, 0.2131], ["Ge", 0.625, 0.875, 0.2131], ["Ge", 0.875, 0.625, 0.2131], ["Ge", 0.0, 0.25, 0.1705], ["Ge", 0.25, 0.0, 0.1705], ["Ge", 0.0, 0.75, 0.1705], ["Ge", 0.25, 0.5, 0.1705], ["Ge", 0.5, 0.25, 0.1705], ["Ge", 0.75, 0.0, 0.1705], ["Ge", 0.5, 0.75, 0.1705], ["Ge", 0.75, 0.5, 0.1705], ["Ge", 0.125, 0.125, 0.1279], ["Ge", 0.375, 0.375, 0.1279], ["Ge", 0.125, 0.625, 0.1279], ["Ge", 0.375, 0.875, 0.1279], ["Ge", 0.625, 0.125, 0.1279], ["Ge", 0.875, 0.375, 0.1279], ["Ge", 0.625, 0.625, 0.1279], ["Ge", 0.875, 0.875, 0.1279], ["Ge", 0.0002, 0.0026, 0.0832], ["Ge", 0.2489, 0.2506, 0.0841], ["Ge", 0.0039, 0.4958, 0.0873], ["Ge", 0.2518, 0.7533, 0.0849], ["Ge", 0.5008, 0.998, 0.0835], ["Ge", 0.748, 0.2475, 0.0852], ["Ge", 0.4998, 0.5025, 0.0826], ["Ge", 0.7447, 0.7538, 0.0852], ["Ge", 0.111, 0.3647, 0.0414], ["Ge", 0.3781, 0.1307, 0.0412], ["Ge", 0.1345, 0.8818, 0.0418], ["Ge", 0.3718, 0.6312, 0.0388], ["Ge", 0.6256, 0.3705, 0.0415], ["Ge", 0.866, 0.1235, 0.0399], ["Ge", 0.6049, 0.8554, 0.0381], ["Ge", 0.8763, 0.622, 0.0498], ["Ge", 0.9604, 0.2723, 0.9969], ["Ge", 0.274, 0.996, 0.9979], ["Ge", 0.0069, 0.7395, 0.0106], ["Ge", 0.2516, 0.4821, 0.0045], ["Ge", 0.5051, 0.2488, 0.9945], ["Ge", 0.7121, 0.0098, 0.0028], ["Ge", 0.4486, 0.7734, 0.9841], ["Ge", 0.7718, 0.4868, 0.0071], ["Ga", 0.7803, 0.4692, 0.4799], ["O", 0.2368, 0.5127, 0.5167], ["Ga", 0.4934, 0.2163, 0.8841], ["O", 0.2058, 0.2903, 0.7309], ["O", 0.3965, 0.3598, 0.7677], ["Ga", 0.0899, 0.6371, 0.8603], ["O", 0.6802, 0.5792, 0.4417], ["O", 0.0473, 0.3014, 0.7968], ["O", 0.9156, 0.8658, 0.5447], ["Ga", 0.7081, 0.9097, 0.7062], ["Zr", 0.7708, 0.9232, 0.5794], ["Ga", 0.7828, 0.1427, 0.642], ["Ga", 0.1367, 0.0194, 0.7588], ["O", 0.2442, 0.4971, 0.9488], ["Ga", 0.9881, 0.4079, 0.8354], ["O", 0.2532, 0.6237, 0.879], ["O", 0.9946, 0.6111, 0.768], ["O", 0.0111, 0.1241, 0.7414], ["O", 0.623, 0.2983, 0.8618], ["O", 0.4728, 0.9673, 0.4758], ["Ga", 0.3752, 0.688, 0.7415], ["O", 0.0168, 0.0204, 0.8111], ["O", 0.6235, 0.5991, 0.5885], ["O", 0.1565, 0.3004, 0.6276], ["O", 0.4899, 0.0437, 0.5666], ["O", 0.9189, 0.8313, 0.981], ["Ga", 0.59, 0.6004, 0.5311], ["O", 0.4347, 0.5566, 0.5511], ["O", 0.5377, 0.4102, 0.6223], ["Ga", 0.7264, 0.7967, 0.7901], ["Zr", 0.7845, 0.3772, 0.7005], ["Zr", 0.5201, 0.8849, 0.5267], ["O", 0.5042, 0.1875, 0.6311], ["Zr", 0.3092, 0.5273, 0.8297], ["O", 0.3929, 0.8144, 0.7737], ["O", 0.9465, 0.9656, 0.9024], ["Zr", 0.3625, 0.403, 0.5069], ["O", 0.3058, 0.7499, 0.6972], ["O", 0.1081, 0.1041, 0.879], ["Zr", 0.0841, 0.9073, 0.8669], ["Ga", 0.0851, 0.1675, 0.8275], ["O", 0.6191, 0.841, 0.5855], ["Ga", 0.529, 0.4434, 0.7533], ["O", 0.1433, 0.7312, 0.5589], ["O", 0.0864, 0.8688, 0.742], ["O", 0.4924, 0.4854, 0.4761], ["O", 0.4342, 0.2955, 0.5478], ["O", 0.2221, 0.0536, 0.9528], ["Zr", 0.8677, 0.0443, 0.7687], ["O", 0.2914, 0.5578, 0.622], ["Ga", 0.0164, 0.5605, 0.7168], ["Ga", 0.8616, 0.8565, 0.9324], ["Ga", 0.1768, 0.6596, 0.9391], ["O", 0.2842, 0.0663, 0.6384], ["Ga", 0.2826, 0.4315, 0.7306], ["O", 0.2836, 0.0271, 0.7297], ["O", 0.7973, 0.1713, 0.9032], ["O", 0.7656, 0.1191, 0.8174], ["O", 0.5976, 0.382, 0.7076], ["Zr", 0.7087, 0.4509, 0.6007], ["O", 0.7485, 0.3021, 0.6477], ["O", 0.1509, 0.8007, 0.6432], ["O", 0.4853, 0.1833, 0.7146], ["O", 0.1308, 0.1257, 0.4445], ["O", 0.5771, 0.0706, 0.8796], ["O", 0.5055, 0.5934, 0.7312], ["Ga", 0.2627, 0.0699, 0.9009], ["Ga", 0.616, 0.0494, 0.8221], ["Ga", 0.0502, 0.2823, 0.7421], ["O", 0.8698, 0.8668, 0.7889], ["Ga", 0.8139, 0.627, 0.8695], ["Zr", 0.2862, 0.6795, 0.5302], ["O", 0.6208, 0.1255, 0.9753], ["O", 0.6927, 0.5813, 0.9758], ["O", 0.4884, 0.1161, 0.7982], ["O", 0.093, 0.6329, 0.9843], ["O", 0.753, 0.528, 0.7367], ["Ga", 0.4639, 0.5535, 0.6071], ["O", 0.9403, 0.1458, 0.6441], ["O", 0.7511, 0.5258, 0.6596], ["O", 0.9688, 0.6887, 0.6889], ["O", 0.6003, 0.4819, 0.8011], ["Ga", 0.6778, 0.0832, 0.9232], ["O", 0.1186, 0.6224, 0.4401], ["O", 0.9565, 0.2619, 0.8632], ["Ga", 0.8452, 0.8951, 0.4937], ["O", 0.9528, 0.5488, 0.8667], ["O", 0.6799, 0.0076, 0.7552], ["O", 0.7747, 0.2238, 0.7341], ["O", 0.7281, 0.5157, 0.5289], ["O", 0.4416, 0.9106, 0.6495], ["Zr", 0.2713, 0.9309, 0.6787], ["Ga", 0.2355, 0.4196, 0.6464], ["Zr", 0.0555, 0.8597, 0.5815], ["O", 0.3419, 0.1867, 0.8775], ["O", 0.3161, 0.7396, 0.9464], ["O", 0.4828, 0.5455, 0.9201], ["O", 0.0176, 0.2089, 0.9535], ["O", 0.6149, 0.879, 0.8228], ["O", 0.6834, 0.0551, 0.6771], ["Ga", 0.7598, 0.5163, 0.7907], ["Ga", 0.4037, 0.6841, 0.9034], ["O", 0.7407, 0.3181, 0.469], ["Ga", 0.7852, 0.2517, 0.8524], ["Ga", 0.0046, 0.7693, 0.7765], ["O", 0.9644, 0.4006, 0.7159], ["O", 0.4144, 0.4195, 0.8571], ["O", 0.4079, 0.9232, 0.9837], ["Ga", 0.4307, 0.0445, 0.6175], ["O", 0.1048, 0.9982, 0.6747], ["Ga", 0.2268, 0.6637, 0.6585], ["O", 0.3611, 0.3965, 0.6815], ["O", 0.7117, 0.9439, 0.5225], ["O", 0.8262, 0.3968, 0.8198], ["Ga", 0.3962, 0.4253, 0.9402], ["Ga", 0.4736, 0.8043, 0.8179], ["O", 0.5033, 0.6542, 0.6516], ["Ga", 0.5742, 0.4528, 0.856], ["O", 0.7721, 0.6604, 0.8164], ["O", 0.8266, 0.7622, 0.4655], ["O", 0.679, 0.7989, 0.666], ["O", 0.7801, 0.7362, 0.9073], ["O", 0.3826, 0.3851, 0.9942], ["O", 0.1404, 0.4864, 0.8339], ["O", 0.6314, 0.1213, 0.4429], ["O", 0.5336, 0.7592, 0.9355], ["O", 0.0781, 0.7678, 0.8261], ["O", 0.1036, 0.0247, 0.5825], ["Ga", 0.5465, 0.7988, 0.6311], ["O", 0.9436, 0.9995, 0.4718], ["O", 0.6773, 0.7692, 0.7393], ["Zr", 0.5621, 0.2126, 0.5727], ["O", 0.3007, 0.2967, 0.4654], ["O", 0.9125, 0.8733, 0.623], ["O", 0.291, 0.5651, 0.7664], ["O", 0.1682, 0.5285, 0.6904], ["O", 0.9334, 0.487, 0.4674], ["O", 0.4883, 0.2845, 0.938], ["O", 0.2167, 0.1215, 0.7956], ["O", 0.5718, 0.7344, 0.5042], ["O", 0.2853, 0.755, 0.4765], ["O", 0.741, 0.9578, 0.9506], ["Ga", 0.9628, 0.1439, 0.9082], ["Ga", 0.638, 0.1386, 0.7231], ["Zr", 0.1056, 0.1303, 0.6295], ["O", 0.8652, 0.3879, 0.9796], ["Zr", 0.9868, 0.8587, 0.6787], ["Zr", 0.3646, 0.1727, 0.7623], ["O", 0.4467, 0.6766, 0.8479], ["O", 0.3913, 0.8031, 0.5572], ["O", 0.8673, 0.942, 0.7137], ["O", 0.6817, 0.5425, 0.8836], ["Ga", 0.6396, 0.6332, 0.9295], ["O", 0.073, 0.7453, 0.9042], ["Ga", 0.4962, 0.3091, 0.6687], ["O", 0.7014, 0.311, 0.5675], ["O", 0.2522, 0.9245, 0.8745], ["O", 0.7278, 0.0841, 0.5947], ["Zr", 0.6502, 0.6357, 0.6936]]}, "definitions": "The barrier for holes is the channel's valence edge less the insulator's, and that for electrons is the insulator's conduction edge less the channel's. By our own rule, the glass's valence edge passes over one filled level for every 20 anions, which in oxides usually puts it 0.2 to 0.7 eV under the highest, and with nitrogen can put it further. Its conduction edge passes over up to as many empty levels that are spread over fewer than ten atoms.", "run_times": ["r²SCAN and HSE06 on the channel's crystal in our DFT code (8 atoms): 44 s on 16 vCPUs (Intel Xeon).", "melt, quench and vibrations of the glass with PET-MAD, 6 runs (114 atoms): 2,698 to 2,878 s each on 4 vCPUs (AMD EPYC).", "r²SCAN relaxation of the glass in our DFT code, 6 runs (114 atoms): 90 to 799 s each on 16 vCPUs (AMD EPYC, Intel Xeon).", "levels of the glass in our DFT code, once with HSE06 and twice with dielectric-dependent PBE0, 6 runs (114 atoms): 331 to 737 s each on 16 vCPUs (AMD EPYC, Intel Xeon).", "melt and quench of the insulator on the channel with PET-MAD, 10 runs (247 atoms): 568 to 1,208 s each on 16 vCPUs (AMD EPYC, Intel Xeon).", "r²SCAN relaxation of the stack in our DFT code, 10 runs (247 atoms): 283 to 828 s each on 16 vCPUs (Intel Xeon)."]}